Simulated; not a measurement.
{"formula": "Ca2(CN2)F2", "space_group": "P-3m1", "property": "band gap", "method": {"name": "HSE06, without phonons or spin–orbit coupling, but for the values that name the coupling", "program": "dft", "known_error": "In our tests on ten ionic halides to which it gave 4 to 6 eV, HSE06 was 1.1 to 2.6 eV narrower than the measured band gap."}, "values": {"band_gap_eV": 5.39, "gap_type": "direct", "valence_top_at": "Γ", "conduction_bottom_at": "Γ", "least_direct_gap_eV": 5.39, "band_gap_with_spin_orbit_eV": 5.38}, "structure": {"cell": {"a": 3.751, "c": 8.11}, "sites": [["Ca", "2d", "1/3", "2/3", 0.3005], ["C", "1a", 0, 0, 0], ["N", "2c", 0, 0, 0.1514], ["F", "2d", "1/3", "2/3", 0.5953]], "relaxed_in": "r²SCAN", "starting_structure": "a calculated one, made by putting other elements into a structure from the Materials Project or the Crystallography Open Database and relaxing it with the learned potential PET-OMat"}, "ground_state": {"method": "r²SCAN", "program": "dft", "energy_above_hull_meV_per_atom": 11, "band_gap_eV": 4.54, "magnetic_order": "none"}, "notes_on_the_results": {"notes": ["The gap with spin–orbit coupling is HSE06's, less the 0.01 eV that the coupling takes from the gap in r²SCAN on this structure."]}, "run_times": {"this_property": ["HSE06 single point with band energies (7 atoms, 75 k-points, bands at 4 k-points): 8 s on 16 vCPUs (AMD EPYC).", "r²SCAN+SOC single point with band energies (7 atoms, 108 k-points, with a search for the band edges over many further k-points): 5 s on 16 vCPUs (AMD EPYC).", "Together these used 3.5 vCPU-minutes.", "Of these, the runs added for a study of the band edges with spin–orbit coupling (methods run: r²SCAN+SOC) used 80 vCPU-seconds.", "A calculation may also rest on runs that weren't added for it."]}}